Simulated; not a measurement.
{"formula": "ScAg2Zn10", "space_group": "Fmmm", "property": "optical response and colour of a metal", "method": {"name": "r²SCAN", "program": "dft", "known_error": "In our tests on 21 metals, its reflectance near 633 nm missed the measured one by 4 percentage points in the median, but by 19 to 28 in copper, TiN and AuAl₂, and in an earlier test by 38 in VN."}, "notes": ["The spectrum is that of independent particles, without local fields or spin–orbit coupling. The free electrons' damping isn't calculated, but taken as 0.1 eV. The transitions between bands are smeared by 0.1 eV, and their lifetimes, which would smooth peaks and dips, are left out.", "A reflectance is a flat surface's at normal incidence, and the colour is that of its mirror reflection in daylight. They and ε are means over polarisations. The film is free-standing and has that mean ε, and the sunlight is AM1.5G. The sphere is far smaller than the wavelength, and a value for a range is a mean over photon energy. The dip is the lowest clear local minimum from 390 to 750 nm, and its place is only rough.", "The lowest plasmon is taken as the first energy at which ε₁ rises through zero with an ε₂ under 2, or under 5 if that zero is sharp. The strongest peak of energy loss can lie far higher. Over 8 eV ε₁ often grazes zero, so the plasmon can be many eV wide, and another zero could have counted. Its energy hasn't been tested against measurement."], "values": {"unscreened_plasma_energy_of_free_electrons_eV": 5.82, "least_unscreened_plasma_energy_over_polarisations_eV": 5.5, "polarisation_of_plasmon_and_onset": "along a", "lowest_plasmon_eV": 11.19, "interband_onset_eV": null, "reflectance_percent": {"450 nm": 62, "550 nm": 57, "633 nm": 60, "650 nm": 61}, "permittivity_at_633_nm": {"ε1": -6.5, "ε2": 18}, "dip_in_reflectance": {"wavelength_nm": 580, "reflectance_percent": 56}, "interband_ε2": {"0.5 eV": 94, "0.75 eV": 67, "1 eV": 47, "1.25 eV": 29, "1.5 eV": 22, "2 eV": 18, "3 eV": 19, "5 eV": 3.8}, "plasmonic_quality_−ε1/ε2_at_633_nm": 0.36, "colour_CIELAB": {"L*": 81, "a*": 2, "b*": -4, "C*": 5}, "sunlight_absorbed_by_an_opaque_piece_percent": 30, "daylight_through_a_10_nm_film_percent": 21, "width_of_hyperbolic_range_eV": 0.0, "absorption_of_a_small_sphere_in_water_um2_per_um3": {"400 to 700 nm": 12, "700 to 1350 nm": 3.7}, "mean_interband_ε2_from_800_to_2500_nm": 49}, "structure": {"cell": {"a": 5.274, "b": 12.177, "c": 12.589}, "sites": [["Sc", "4a", 0, 0, 0], ["Ag", "8d", 0.25, 0, 0.25], ["Zn", "8e", 0.25, 0.25, 0], ["Zn", "16m", 0, 0.1073, 0.3971], ["Zn", "16m", 0, 0.1797, 0.1726]], "relaxed_in": "r²SCAN", "starting_structure": "a calculated one from the Alexandria database"}, "ground_state": {"method": "r²SCAN", "program": "dft", "energy_above_hull_meV_per_atom": 61, "magnetic_order": "none"}, "notes_on_the_results": {"notes": ["The free electrons' plasma energy is 5.82 eV (6.3 along a, 5.6 along b and 5.5 along c). The plasmon is given for light polarised along a, where the crystal conducts best. With the transitions between bands, the lowest plasmon lies at 11.19 eV, where that polarisation's ε₁ rises through zero and ε₂, with the free electrons' part, is 1.0.", "Up to 8 eV, the mean ε₂ of the transitions between bands has a local peak of 23 at 2.5 eV. For light polarised along a, the ε₂ of the transitions between bands is already over 1 at 0.3 eV, the lowest energy that is looked at, so no onset is given. A clear window, in which it stays under 1 just above the plasmon, is looked for only where the plasmon lies under 5 eV.", "At 633 nm, depending on the polarisation, it reflects 61% along a, 57% along b and 62% along c, a contrast of 6 points by the unrounded values.", "The absorption of a small sphere of it in water has no strong, clear peak between 0.5 and 5 eV, but rises to 87 μm² per μm³ by 5 eV. The sphere's plasmon needs ε₁ near −3.5 and a small ε₂."]}, "run_times": {"this_property": ["r²SCAN single point with independent-particle optics (13 atoms, 375 k-points, 155 bands, k·p interpolation between the k-points): 2.9 min on 4 vCPUs (AMD EPYC)."]}}